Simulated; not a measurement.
{"formula": "Tl2BiInI6", "space_group": "R3", "property": "relaxed structure and formation energy", "method": {"name": "r²SCAN+rVV10", "program": "dft"}, "notes": ["A learned potential took the relaxation's first steps, and DFT finished it. No distortion of lower symmetry was looked for, except any that an order of spins or orbitals brings, so the crystal may be unstable against one.", "The values with spin–orbit coupling rest on a further run, with no atom moved. All the others leave it out. In our tests on four compounds of Pb, formation energies lay 0.12 eV per atom below measured enthalpies on average without the coupling, and 0.03 below with it.", "The hull is built from a list of measured and predicted phases of these elements, in the same method. Most of those were relaxed by a learned potential and then loosely by DFT, which in a few left the potential's cell as it was.", "Without spin–orbit coupling, which lowers free atoms of Tl, Pb, Bi and Po, the cohesive energy is too high.", "A label such as Tl1 counts that element's sites, in the structure's order.", "Our list of phases has no other structure of this formula, so none was compared.", "Its two gaps alone don't show whether spin–orbit coupling has inverted the bands.", "Without spin–orbit coupling, the gap in r²SCAN+rVV10 of a compound of Pb, Bi or Po can be far wider than the real one, as it is in PbTe and Bi₂Te₃.", "With spin–orbit coupling a gap in r²SCAN+rVV10 is usually too narrow, unless the bands are inverted, so it needn't be nearer the real one than the gap without."], "values": {"formation_energy_eV_per_atom": -0.554, "energy_above_hull_meV_per_atom": 63, "cohesive_energy_eV_per_atom": 2.42, "band_gap_eV": 1.15, "gap_is_direct": true, "least_direct_gap_eV": 1.15, "density_g_per_cm3": 5.51, "volume_Å3_per_atom": 45.05, "magnetic_order": "none", "formation_energy_with_spin_orbit_eV_per_atom": -0.486, "band_gap_with_spin_orbit_eV": 0.25, "least_direct_gap_with_spin_orbit_eV": 0.25, "dimensions_of_bonding": 3, "is_polar": true, "nearest_neighbours_Å": {"Bi–I": 3.08, "In–I": 3.27, "Tl–I": 3.5}, "neighbours": {"Tl1": "6 I (3 at 3.50 and 3 at 3.55 Å) [TlI₆ octahedron, angles 76 to 108°]", "Tl2": "6 I (3 at 3.51 and 3 at 3.55 Å) [TlI₆ octahedron, angles 74 to 111°]", "Bi": "6 I (3 at 3.08 and 3 at 3.09 Å) [BiI₆ octahedron]", "In": "6 I (3 at 3.27 and 3 at 3.33 Å) [InI₆ octahedron, angles 87 to 97°]", "I1": "1 Bi at 3.08 Å, 1 In at 3.33 Å and 2 Tl at 3.51 and 3.55 Å", "I2": "1 Bi at 3.09 Å, 1 In at 3.27 Å and 2 Tl at 3.50 and 3.55 Å"}, "lowest_mixture_of_other_formulas": [{"formula": "TlInI4", "space_group": "P2_1/c", "share_of_atoms": 0.6, "formation_energy_eV_per_atom": -0.666, "structure_is_by_analogy": true}, {"formula": "Tl3BiI6", "space_group": "P2_1/c", "share_of_atoms": 0.333, "formation_energy_eV_per_atom": -0.651, "structure_is_from": "the Materials Project"}, {"formula": "Bi", "share_of_atoms": 0.067}], "energy_above_that_mixture_meV_per_atom": 63}, "structure": {"cell": {"a": 8.502, "c": 21.591}, "sites": [["Tl", "3a", 0, 0, 0], ["Tl", "3a", 0, 0, 0.4901], ["Bi", "3a", 0, 0, 0.6943], ["In", "3a", 0, 0, 0.1987], ["I", "9b", 0.0093, 0.3979, 0.4409], ["I", "9b", 0.0632, 0.704, 0.2748]], "relaxed_in": "r²SCAN+rVV10", "before_relaxation": {"source": "a calculated one from the Alexandria database", "space_group": "R3", "cell": {"a": 8.601, "c": 22.581}, "sites": [["Tl", "3a", 0, 0, 0], ["Tl", "3a", 0, 0, 0.4939], ["Bi", "3a", 0, 0, 0.6918], ["In", "3a", 0, 0, 0.196], ["I", "9b", 0.0099, 0.3966, 0.4356], ["I", "9b", 0.0662, 0.7041, 0.2739]]}}, "notes_on_the_results": {"notes": ["Through its 6 I, Tl1 shares a face with 1 In, edges with 3 Bi, and corners with 6 Tl (Tl–I–Tl 115 to 124°) and 3 In. Through its 6 I, Tl2 shares a face with 1 Bi, edges with 3 In, and corners with 6 Tl (Tl–I–Tl 115 to 124°) and 3 Bi. Through its 6 I, Bi shares a face with 1 Tl, edges with 3 Tl, and corners with 3 Tl and 6 In. Through its 6 I, In shares a face with 1 Tl, edges with 3 Tl, and corners with 3 Tl and 6 Bi.", "The formation energy is relative to hcp Tl, rhombohedral Bi, fcc In and solid I₂.", "No moments survive from a start with parallel spins.", "The band gap is direct, at Γ."], "on_the_method": {"known_error": "On compounds with a large volume per atom in our tests, it missed measured formation enthalpies by 0.06 eV per atom and volumes by 1.7% on average. Its competing phases and elements may have used any of our builds. Put on one zero, their energies agreed within 0.13 meV per atom in nine of ten, but about one magnetic run in fifty ended in another state."}}, "run_times": {"relaxation_and_ground_state": ["The learned potential PET-MAD, first guess at the structure, which DFT may not use (10 atoms): 9 s on 4 vCPUs (AMD EPYC).", "r²SCAN+rVV10 single point, 2 runs (10 atoms): 16 s (16 k-points) and 31 s (25 k-points, spin-polarised) on 4 vCPUs (Intel Xeon).", "r²SCAN+rVV10 relaxation, 2 runs (10 atoms): 17 s (25 k-points, 8 steps) and 19 s (98 k-points, 2 steps) on 16 vCPUs (Intel Xeon).", "r²SCAN+rVV10 single point with band energies (10 atoms, 3×3×3 k-mesh, bands at 43 k-points): 14 s on 16 vCPUs (Intel Xeon).", "r²SCAN+rVV10 single point with band energies (10 atoms, 3×3×3 k-mesh, bands at 3 k-points): 12 s on 4 vCPUs (Intel Xeon).", "r²SCAN+rVV10+SOC single point with band energies, 2 runs (10 atoms, 16 k-points): 14 s (with a search for the band edges over many further k-points) and 18 s (bands at 8 k-points) on 16 vCPUs (Intel Xeon).", "Together these used 26 vCPU-minutes."]}}